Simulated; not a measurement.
{"formula": "HgCl", "space_group": "I4/mmm", "property": "the electronic and static permittivities, Born charges and optical vibrations at Γ", "method": {"name": "the dielectric response, starting from the crystal as relaxed in HSE06", "program": "our DFT code", "run_in": "HSE06", "as_run": ["Our DFT code calculated the response to a field and the vibrations at Γ by perturbation theory in HSE06, for the relaxed crystal."], "by_quantity": ["birefringence: HSE06, of the electrons alone, at long wavelengths; in size", "refractive index: HSE06, of the electrons alone, at long wavelengths"], "in_general": "Perturbation theory gives the electronic permittivity and, except in most magnets, the Born charges. Where it can't take the ground state's functional, another stands in. Harmonic vibrations give the ions' part. Against measurements, r²SCAN's electronic permittivity was typically 5% off (HSE06's 2%), at worst 31% high or 66% low, and the top frequency 3%. Across 120 crystals, r²SCAN's static permittivity was typically 4% off below 20, and 21% above. Our DFT code gives the electrons' response and force constants. A repeat uses VASP. Our own scripts take slopes where runs give only forces or Berry phases, impose symmetry and sum rules, find the modes, and apply Gonze and Lee's formulas."}, "notes": ["Our DFT code calculated the response to a field and the vibrations at Γ by perturbation theory in HSE06, for the relaxed crystal."], "values": {"electronic_permittivity": 3.91, "static_permittivity": 13.9, "refractive_index": 1.979, "birefringence": 0.567, "lowest_optical_vibration_at_Γ_in_cm⁻¹": 36, "highest_vibration_at_Γ_without_the_longitudinal_shift_in_cm⁻¹": 287, "highest_vibration_at_Γ_with_the_longitudinal_shift_in_cm⁻¹": 301}, "structure": {"cell": {"a": 4.724, "c": 11.021}, "sites": [["Hg", "4e", 0, 0, 0.1165], ["Cl", "4e", 0, 0, 0.3345]], "relaxed_in": "HSE06", "starting_structure": "a measured one from the Crystallography Open Database"}, "notes_on_the_results": {"notes": ["Electronic permittivity ε∞, with the ions held: 3.14 in the plane of a and b and 5.47 along c, with a mean of 3.91. Well below the gap and above the vibrations, the mean gives a refractive index of 1.979, and the birefringence is 0.567, with the higher index for a field along c.", "Born charges in e, as means over directions: Hg +1.48 (principal values +1.06, +1.06 and +2.31), Cl −1.48 (principal values −2.31, −1.06 and −1.06).", "Static permittivity, with the ions free and the cell held: 17.1 in the plane of a and b and 7.66 along c, with a mean of 13.9. Of the 10.0 that the ions add to the mean, 9.29 comes from the vibration at 46 cm⁻¹ (kinetic energy 85% Cl and 15% Hg). The polar vibrations' mean frequency, weighted by what each adds and taken over inverse squares, is 48 cm⁻¹.", "Optical vibrations at Γ, without the longitudinal shift, in cm⁻¹: 36 (×2), 46* (×2), 116 (×2), 159, 254*, 287. Those marked * are infrared-active. The lowest one's kinetic energy is 91% Hg, and the highest one's 73% Cl and 27% Hg. With the field that a long polar wave brings, the highest frequency in any direction is 301 cm⁻¹, and that vibration's kinetic energy is 85% Cl and 15% Hg."]}, "run_times": {"this_calculation": ["Our DFT code, HSE06 DFPT Γ-point phonons with their ground state (4 atoms, 75 k-points): 3.9 min on 16 vCPUs (Intel Xeon).", "Our DFT code, HSE06 single point (4 atoms, 3×3×3 k-mesh): 5 s on 16 vCPUs (AMD EPYC).", "Our DFT code, HSE06 DFPT permittivity and Born charges with their ground state (4 atoms, 3×3×3 k-mesh, 4×4×4 k-mesh for the field's response in a reduced basis, 3×3×3 k-mesh for the exact exchange in that response): 3.2 min on 16 vCPUs (Intel Xeon).", "Together these used 1.9 vCPU-hours."]}}